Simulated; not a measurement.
{"formula": "HfS2", "space_group": "P-3m1", "property": "point defect", "of": {"defect": "P on S's site"}, "method": {"name": "DD-RSH-CAM supercell at one k-point, with the atoms held where r²SCAN+rVV10 left them after a search in PBEsol, and corrected for its size", "program": "VASP 6.6.1, with our DFT code for the band gap and the permittivities, and pydefect 0.10.1 for the correction", "known_error": "Four deep acceptors' levels were 0.4 to 1.2 eV deeper than measured."}, "notes": ["Charges from +3 to −1 were calculated, in a supercell of 54 atoms whose images lie 10.9 Å apart. There, at one mean-value k-point, away from Γ, VASP relaxed 15 defect structures with PBEsol, and then, with r²SCAN+rVV10, the best at each charge that the defect held. A relaxation stops, often at its first step in the second functional, once it is predicted to gain under 4 meV more in the first or 8 meV in the second, and that gain is counted. One that runs out of steps may have up to 50 meV left. The size correction (after Kumagai and Oba) uses a static permittivity of 5 to 36 by axis.", "Only the nearest neighbours are listed, so longer bonds may be left out.", "The remaining notes are on the crystal's structure and ground state.", "A crystal with this formula and space group has been made, but this one began from another, predicted structure, and needn't have the same arrangement of atoms.", "The gap in r²SCAN+rVV10 is typically 20 to 30% too narrow, by our tests."], "caution": "Some of these results are doubtful; see the notes after them.", "structure": {"cell": {"a": 3.63, "c": 5.88}, "sites": [["Hf", "1a", 0, 0, 0], ["S", "2d", "1/3", "2/3", 0.2446]], "relaxed_in": "r²SCAN+rVV10", "starting_structure": "a guess, made by putting other elements into another crystal's structure, and relaxing or resizing it with learned potentials"}, "values": {"host_band_gap_eV": 2.08, "stable_charges": null, "transition_levels": [{"charges": "+3/-1", "above_valence_band_eV": null, "below_conduction_band_eV": null}]}, "ground_state": {"method": "r²SCAN+rVV10", "program": "our DFT code", "energy_above_hull_meV_per_atom": 0, "magnetic_order": "none"}, "notes_on_the_results": {"notes": ["VASP then ran DD-RSH-CAM on six of the defect's structures and on the perfect cell, with the atoms held. Those are the states that were stable in r²SCAN or might become so, and the hybrid hasn't tested any other charge. The valence-band top is the perfect cell's highest level, moved by r²SCAN's step from its k-point to the true top, and the gap of 2.1 eV is DD-RSH-CAM's by our DFT code. These values leave out spin–orbit coupling, which hardly changes the ground state's gap. DD-RSH-CAM's share of exact exchange falls from 100% at short range to 13% at long range, which is the inverse of the crystal's electronic permittivity, and is half way between at 0.4 Å. Where a band edge is made of d levels whose shell isn't full, DD-RSH-CAM's gap can be far too wide: by 1 to 3 eV in the monoxides from MnO to NiO (Liu et al., 2020, J. Phys.: Condens. Matter 32, 015502). In our tests it is 0.7 eV too wide in TiO₂, whose shell is empty, and in LiCoO₂, whose cobalt has no moment, it is 6.5 eV where HSE06 gives 4.2.", "The study in r²SCAN has these doubts. The closed shell at a charge of +1 came out unstable beside a stable open one, from whose structure it wasn't started. So a lower form or spin of it may have been missed, and its energy and levels aren't settled. The hybrid ran only on its structures, so a level beside a charge of +1 isn't settled here either.", "As the Fermi level rises through the gap, the defect's charge seems to go from +3 to −1. (+3/−1) isn't settled, and came out 0.77 eV above the valence-band top and 1.31 eV below the conduction-band bottom. It takes more than one electron at once (negative U), and there the charge +2 lies 0.64 eV higher, +1 lies 0.21 eV higher and 0 lies 0.05 eV higher.", "Counting from the valence-band top, the study from r²SCAN+rVV10's energies, in HSE06's gap of 1.9 eV, has (+3/0) at 0.51 eV; (0/−1) at 0.63 eV. That puts (+3/0) 1.34 eV and (0/−1) 1.23 eV below HSE06's conduction-band bottom. Not all of that study's levels are settled.", "At a charge of −1, it has 3 Hf at 2.51 Å, where S had 3 Hf at 2.54 Å. At a charge of +3, it has 2 S at 2.14 to 2.17 Å and 1 Hf at 2.71 Å, where S had 3 Hf at 2.54 Å (of which 2 Hf are now 2.89 to 4.29 Å away), and lies 1.7 Å off the site.", "The remaining notes are on the crystal's structure and ground state.", "The crystal's relaxation began in space group P-3m1 with 9 atoms in the primitive cell, and ended within 0.03 Å of a smaller cell in that group.", "Only estimates put some other structures of this formula higher, so one may still be lower. They rest on stored DFT results in our DFT code's r²SCAN, shifted by a fit to the scale of our DFT code's r²SCAN+rVV10. Only the shift depends on structures that a learned potential relaxed."]}, "run_times": {"this_property": ["Our DFT code, r²SCAN DFPT permittivity and Born charges with their ground state (3 atoms, 288 k-points, further k-points of its own for the field's response): 17 s on 4 vCPUs (AMD EPYC).", "Our DFT code, RPA@r²SCAN dielectric matrix at one q-point with its ground state (3 atoms, 9 k-points, 602 empty bands, 150 eV screening cutoff): 5 s on 4 vCPUs (AMD EPYC).", "Our DFT code, DD-RSH-CAM single point (3 atoms, 288 k-points): 20 s on 16 vCPUs (AMD EPYC).", "Our DFT code, DD-RSH-CAM's screened stand-in single point with band energies (3 atoms, 288 k-points, bands at 5 k-points): 48 s on 16 vCPUs (AMD EPYC).", "Our DFT code, r²SCAN single point, 2 runs (3 atoms): 4 s (196 k-points) and 5 s (700 k-points) on 4 vCPUs (AMD EPYC).", "Our DFT code, r²SCAN single point with band energies, 3 runs (3 atoms): from 6 s (196 k-points, bands at 119 k-points) to 6 s (320 k-points, bands at 4 k-points) on 4 vCPUs (AMD EPYC), summing to 18 s.", "Our DFT code, HSE06 single point with band energies (3 atoms, 288 k-points, bands at 4 k-points): 49 s on 16 vCPUs (Intel Xeon).", "Our DFT code, r²SCAN DFPT Γ-point phonons, permittivity and Born charges with their ground state (3 atoms, 288 k-points, further k-points of its own for the field's response): 27 s on 4 vCPUs (AMD EPYC).", "pydefect, finite-size charge corrections, 27 runs: 2 to 5 s each on 4 vCPUs, summing to 82 s.", "Its runs, timed or not, include those on the perfect crystal, and the semilocal search for the defect's structures."]}}